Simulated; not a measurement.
{"formula": "Bi12GeO20", "space_group": "I23", "property": "point defect", "of": {"defect": "interstitial H"}, "method": {"name": "HSE06 supercell at one k-point, with the atoms held where r²SCAN left them after a search in PBEsol, and corrected for its size", "program": "VASP 6.6.1, with our DFT code for the band gap and the permittivities, and pydefect 0.10.1 for the correction", "known_error": "Hydrogen's levels were 0.09 eV from measured ones on average in eight semiconductors, though in wide gaps it came out deep where a shallow state is also seen."}, "notes": ["Charges from +1 to −1 were calculated, in a supercell of 66 atoms whose images lie 10.2 Å apart. There, at one mean-value k-point, away from Γ, VASP relaxed ten defect structures with PBEsol, and then, with r²SCAN, the best at each charge that the defect held. A relaxation stops, often at its first step in the second functional, once it is predicted to gain under 4 meV more in the first or 8 meV in the second, and that gain is counted. One that runs out of steps may have up to 50 meV left. The size correction (after Kumagai and Oba) uses a static permittivity of 37.", "Only its likeliest places were calculated, so a lower one may have been missed. Only the nearest neighbours are listed, so longer bonds may be left out.", "In such a compound of Bi, HSE06's gap may be too wide as well as too narrow, and the levels' depths err with it.", "The remaining notes are on the crystal's structure and ground state.", "With spin–orbit coupling a gap in r²SCAN is usually too narrow, so it needn't be nearer the real one than the gap without."], "caution": "The crystal's structure or ground state is in some doubt; see the notes after the results.", "values": {"host_band_gap_eV": 3.62, "stable_charges": [1, -1], "transition_levels": [{"charges": "+1/-1", "above_valence_band_eV": 3.0, "below_conduction_band_eV": 0.62}]}, "structure": {"cell": {"a": 10.191}, "sites": [["Bi", "24f", 0.0165, 0.1762, 0.6813], ["Ge", "2a", 0, 0, 0], ["O", "8c", 0.1004, 0.1004, 0.1004], ["O", "8c", 0.3049, 0.3049, 0.3049], ["O", "24f", 0.0127, 0.3663, 0.2514]], "relaxed_in": "r²SCAN", "starting_structure": "a measured one from the Crystallography Open Database"}, "ground_state": {"method": "r²SCAN", "program": "our DFT code", "energy_above_hull_meV_per_atom": 0, "magnetic_order": "none"}, "notes_on_the_results": {"notes": ["VASP then ran HSE06 on three of the defect's structures and on the perfect cell, with the atoms held. Those are the states that were stable in r²SCAN or might become so, and the hybrid hasn't tested any other charge. The valence-band top is the perfect cell's highest level, moved by r²SCAN's step from its k-point to the true top, and the gap of 3.6 eV is HSE06's by our DFT code. These values leave out spin–orbit coupling, which narrows the ground state's gap by 0.32 eV.", "As the Fermi level rises through the gap, the defect's charge goes from +1 to −1. (+1/−1) lies 3.00 eV above the valence-band top and 0.62 eV below the conduction-band bottom. It takes more than one electron at once (negative U), and there the charge 0 lies 0.61 eV higher by a hydrogen-like estimate.", "Counting from the valence-band top, the study from r²SCAN's energies, in the same gap, has (+1/−1) at 2.89 eV.", "At a charge of +1, it has 1 O at 0.98 Å. At a charge of −1, it has 4 Bi at 2.48 Å and 8 O at 2.90 Å.", "The remaining notes are on the crystal's structure and ground state.", "The ground state's band edges weren't searched for again with spin–orbit coupling, so its gap with that may be too wide.", "Without spin–orbit coupling, a wide gap in r²SCAN of an oxide of Bi is typically within about 10% of the measured edge of absorption."]}, "run_times": {"this_property": ["Our DFT code, r²SCAN single point (33 atoms, 5×5×5 k-mesh): 55 s on 4 vCPUs (Intel Xeon 6975P-C).", "Our DFT code, HSE06 single point with band energies (33 atoms, 3×3×3 k-mesh, bands at 2 k-points): 2.7 min on 16 vCPUs (Intel Xeon).", "Our DFT code, r²SCAN single point with band energies (33 atoms, 32 k-points, bands at 4 k-points): 27 s on 4 vCPUs (AMD EPYC).", "Our DFT code, r²SCAN DFPT Γ-point phonons, permittivity and Born charges with their ground state (33 atoms, 3×3×3 k-mesh, further k-points of its own for the field's response): 2.0 min on 16 vCPUs (AMD EPYC).", "pydefect, finite-size charge corrections, 15 runs: 2 to 3 s each on 4 vCPUs (AMD EPYC), summing to 37 s.", "Its runs, timed or not, include those on the perfect crystal, and the semilocal search for the defect's structures."]}}